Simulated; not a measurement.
{"formula": "IrSi3As2", "space_group": "P1", "property": "refractive index and optical absorption", "method": {"name": "r²SCAN by independent particles, moved to HSE06's gap, without excitons, local fields, phonons or spin–orbit coupling", "program": "dft", "known_error": "In our tests on 54 crystals with direct gaps over 1.2 eV, it missed the refractive index measured below the gap by 3% on average, while Abbe numbers were about a quarter too high, and absorption near the edge was often only half the measured."}, "notes": ["If p, d or f levels of Ir form a band edge, spin–orbit coupling mixes them, which can brighten a weak or forbidden transition, though not one that parity forbids, and can shrink the spread between polarisations.", "The onsets share the error of HSE06's gap. In our tests on nine compounds of Pd, Pt or Ir without moments, none an oxide, fluoride or chloride, HSE06 missed the measured gap by 0.3 eV on average, either way."], "caution": "Some of these results are doubtful; see the notes after them.", "values": {"refractive_index_at_long_wavelengths": 3.89, "electronic_permittivity": 15.1, "refractive_index_at_589_nm": 4.46, "refractive_index_at_589_nm_by_polarisation": {"at 33° from c": 4.49, "at 32° from b": 4.44, "at 45° from a": 4.53}, "birefringence_at_long_wavelengths": 0.221, "birefringence_at_589_nm": 0.088, "abbe_number": null, "onset_of_direct_absorption_at_1_per_μm_eV": 1.58, "onset_above_band_gap_eV": 0.55, "onset_of_direct_absorption_at_10_per_μm_eV": 1.81, "direct_absorption_at_589_nm_per_μm": 26, "efficiency_of_an_ideal_solar_cell_0.5_μm_thick_by_direct_absorption_percent": 17.7}, "structure": {"cell": {"a": 5.238, "b": 5.674, "c": 7.8, "alpha": 95.21, "beta": 93.18, "gamma": 109.23}, "sites": [["Ir", "1a", 0, 0, 0], ["Ir", "1a", 0.1196, 0.2443, 0.3828], ["Si", "1a", 0.1813, 0.7379, 0.8231], ["Si", "1a", 0.3413, 0.0176, 0.2135], ["Si", "1a", 0.4602, 0.2862, 0.6214], ["Si", "1a", 0.7108, 0.6155, 0.0764], ["Si", "1a", 0.7798, 0.2522, 0.1608], ["Si", "1a", 0.8189, 0.8866, 0.481], ["As", "1a", 0.3138, 0.3953, 0.891], ["As", "1a", 0.428, 0.6596, 0.2976], ["As", "1a", 0.6249, 0.975, 0.7415], ["As", "1a", 0.9145, 0.5299, 0.5617]], "relaxed_in": "r²SCAN", "starting_structure": "a calculated one from the Alexandria database"}, "ground_state": {"method": "r²SCAN", "program": "dft", "energy_above_hull_meV_per_atom": 75, "magnetic_order": "none"}, "notes_on_the_results": {"notes": ["Every transition is moved up by 0.47 eV, which makes the least direct gap 1.48 eV, as in HSE06. The band gap in HSE06 is 1.03 eV, and without phonons nothing is absorbed between the two.", "The transition across r²SCAN's least direct gap, at Γ, is weak: its Kane energy 2|p|²/m is 0.05 eV, as a mean over polarisations. The first transition at that point whose mean Kane energy is 1 eV or more lies 0.50 eV higher.", "Some polarisation reaches 1 per μm at 1.56 eV, and at 1.73 eV all of them do, a spread of 0.17 eV. The first polarisation lies at 4° from b and the last at 29° from a, 88° apart.", "Up to 8 eV, the mean ε₂, smoothed by 0.1 eV, has peaks of 10 at 2.1 eV and 21 at 4.7 eV.", "Light of 589 nm lies above the direct gap, so the index there is the real part of a complex one, which we haven't tested and which can change fast with the wavelength. The mean index doesn't rise from 656 nm to 486, where it is 4.89 and 4.38, so it has no Abbe number.", "Sunlight (AM1.5G) offers 46.5 mA/cm² above the band gap of 1.03 eV, of which a film 500 nm thick on a mirror, with no reflection at its front, absorbs 26.4 by direct transitions. With only the radiative loss of a perfect absorber with that gap, a film's efficiency would be 17.7%. With so indirect a gap a real film also absorbs with a phonon's help, as silicon does, and could be far more efficient.", "Spin–orbit coupling, which is left out, narrows the least direct gap by 0.10 eV, and may move the onsets by as much.", "The remaining notes are on the crystal's structure and ground state.", "At its size, the gap in r²SCAN is typically 20 to 40% too narrow, by our tests, and can be under half the real one."]}, "run_times": {"this_property": ["HSE06 single point with band energies (12 atoms, 75 k-points, bands at 16 k-points): 68 s on 16 vCPUs (AMD EPYC).", "r²SCAN single point with independent-particle optics (12 atoms, 144 k-points, 113 bands, k·p interpolation between the k-points): 36 s on 16 vCPUs (AMD EPYC).", "r²SCAN single point with independent-particle optics (12 atoms, 144 k-points, 1 k-point for the optics, 27 empty bands): 20 s on 16 vCPUs (AMD EPYC).", "Together these used 33 vCPU-minutes."]}}